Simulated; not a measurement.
{"formula": "Ag2GeS3", "space_group": "Cmc2_1", "property": "relaxed structure and ground state", "method": {"name": "vdW-DF2", "program": "VASP 6.6.1", "in_general": "The crystal is relaxed with density functional theory in VASP, a plane-wave PAW code, using vdW-DF2, a nonlocal van der Waals functional, with spin. DFT starts from a learned potential's guess (PET-MAD or PET-OMat) where that lies near the starting structure, and from the starting structure too where the guess goes far. A few collinear magnetic orders are tried wherever a moment survives, and the relaxation keeps the starting symmetry unless such an order lowers it. All this is at 0 K, for perfectly ordered crystals, without zero-point energy, spin–orbit coupling or a Hubbard U. VASP gives the energies, forces and stresses, and our own optimiser moves the atoms and the cell, with the stress corrected for the finite cutoff."}, "structure": {"cell": {"a": 12.345, "b": 7.303, "c": 6.759}, "sites": [["Ag", "8b", 0.1593, 0.1476, 0], ["Ge", "4a", 0, 0.342, 0.4705], ["S", "4a", 0, 0.3584, 0.8331], ["S", "8b", 0.1544, 0.1959, 0.3865]], "relaxed_in": "vdW-DF2", "starting_structure": "a calculated one from the Materials Project", "before_relaxation": {"space_group": "Cmc2_1", "cell": {"a": 11.824, "b": 7.03, "c": 6.446}, "sites": [["Ag", "8b", 0.1554, 0.1498, 0], ["Ge", "4a", 0, 0.3392, 0.4721], ["S", "4a", 0, 0.3598, 0.8358], ["S", "8b", 0.1563, 0.1938, 0.3896]]}}, "values": {"volume_Å3_per_atom": 25.39, "density_g_per_cm3": 4.19, "formation_energy_eV_per_atom": -0.285, "band_gap_eV": 0.12, "least_direct_gap_eV": 0.29, "magnetic_order": "none"}, "notes_on_the_results": {"notes": ["Relaxed Ag₂GeS₃: space group Cmc2_1, 12 atoms in the primitive cell, 25.39 Å³ per atom, 4.19 g/cm³", "Neighbours: Ag has 4 S at 2.62 to 2.74 Å [AgS₄ tetrahedron, angles 104 to 115°]. Ge has 4 S (2 at 2.26, 1 at 2.38 and 1 at 2.45 Å) [GeS₄ tetrahedron, angles 106 to 115°]. S1 has 2 Ge at 2.38 and 2.45 Å (116° apart) and 2 Ag at 2.74 Å. S2 has 1 Ge at 2.26 Å and 3 Ag (1 at 2.62, 1 at 2.64 and 1 at 2.68 Å). The shortest Ag–Ag distance is 3.93 Å and Ag–Ge 4.00 Å.", "Formation energy: −0.285 eV per atom, from fcc Ag (space group Fm-3m), Ge (space group Fd-3m) and orthorhombic S₈ (space group Fddd).", "Magnetism: no moments survive from a start with parallel spins.", "Band gap (vdW-DF2): 0.12 eV, indirect, from a point near k = (1, 0.2, 0) to Γ. The least direct gap is 0.29 eV, at Γ. Here k is in the reciprocal axes of the conventional cell."]}, "run_times": {"this_calculation": ["VASP, vdW-DF2 single point, 3 runs (12 atoms): from 86 s (72 k-points) to 2.5 min (128 k-points) on 16 vCPUs (AMD EPYC), summing to 5.6 min.", "The learned potential PET-OMat, finite-difference Hessian to precondition DFT's relaxation (12 atoms): 14 s on 4 vCPUs (AMD EPYC).", "VASP, vdW-DF2 relaxation (12 atoms, 36 k-points, 5 steps): 7.4 min on 16 vCPUs (AMD EPYC).", "VASP, vdW-DF2 single point with band energies (12 atoms, 72 k-points, bands at 95 k-points): 4.2 min on 16 vCPUs (AMD EPYC).", "Together these used 4.6 vCPU-hours."]}}